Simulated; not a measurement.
{"property": "formation energy and charge levels of a defect in a 2D semiconductor or insulator", "host": "monolayer WSe₂ (2H) under 2% biaxial compression", "formula": "WSe2", "defect": "an adatom of W", "symbol": "W_ad", "series": ["Adatoms on monolayer WSe₂ under 2% biaxial compression, with what is put in changing", "W_ad in monolayer WSe₂, with the biaxial strain changing"], "method": "Plane-wave PAW DFT in our DFT code, on a free-standing monolayer that repeats only in its plane, with no symmetry and no vibrations. r²SCAN+rVV10 made 113 rough relaxations in a cell of 48 sites at one k-point, from different sites, remade bonds, random moves and net spins, and from the lowest neutral shapes among 120 relaxations in the learned potential PET-MAD and in another. r²SCAN+rVV10 relaxed the lowest few at each charge in the main cell of 108 sites at Γ, and HSE06, which has no dispersion here, relaxed the lowest few of those, and each charge's shape at the next. r²SCAN+rVV10 also tried HSE06's lowest. rev-vdW-DF2 relaxed only r²SCAN+rVV10's lowest, or failing that HSE06's. Each of these three functionals has its own lattice, which is strained and held. Forces were brought under 0.025 eV/Å. The charges from −2 to +2 were tried. The screened hybrid is a single point on HSE06's structure. It is r²SCAN with a share of exact exchange that follows the sheet's calculated screening, from 7% at short range to 100% at long range. Spin–orbit coupling is only in the values that name it, which are single points with any moment along the normal. Each listed charge's lowest state in the main cell was tested by our DFT code's search for lower electronic states. A charged cell is corrected to a lone defect by our own form of the dielectric-slab correction (after Komsa and others, Phys. Rev. X 4, 031044), with r²SCAN+rVV10's static polarisabilities and the far atoms' potentials.", "lab_check_and_known_error": "This kind missed its lab check for levels, sites and ionisation energies, and passed it for the type of doping. The levels were measured by tunnelling in Mo and W dichalcogenides on substrates, while these sheets are free, and are themselves uncertain by 0.1 to 0.35 eV. With spin–orbit shifts added, HSE06's one-electron levels missed 21 measured depths by 0.30 eV on average (14% of the gap, against a mark of 10%), mostly by being shallower, and ordered 87% of clearly different pairs rightly. Its charge transition levels missed 12 by 0.29 eV (15%), the screened hybrid's by 0.27 (14%), and both ordered only 55% rightly. HSE06 had the measured type of doping in 24 of 26 cases, and the site, shape or spin in 10 of 14, some of them measured on thicker crystals, and two hosts' ionisation energies missed by 3% on average. Before doubtful measurements were set aside those were 25 of 29, 10 of 15 and, for three hosts, 6%. No formation energy was checked against a measurement. In r²SCAN+rVV10, and mostly in Mo and W dichalcogenides, a cell about twice as large moved formation energies and levels by 0.02 eV on average (under 1% of the mean energy or gap), though a shallow carrier's can move by 0.2. In that functional VASP repeated 49 formation energies to 0.02 eV on average (0.7% of their mean size), and 99 levels to under 0.01 eV (0.3% of the gap). In 59 cases from across this kind, a search with three times the starts found an HSE06 state that was over 0.1 eV lower (4% of a typical gap) at 10 of 195 charges, by up to 0.85 eV, though at none in a Mo or W dichalcogenide.", "definitions": "A defect counts as named while its guests stay near their sites and no other atom leaves its own by most of a bond. Other defects of the same atoms, such as swaps, weren't searched in full. Charge transition levels are thermodynamic, between the lowest shapes and spins found at each charge, and include the weakly screened energy of charging a sheet in vacuum. Of the band gaps, only the screened hybrid's and G₀W₀'s have that energy too, so a level just beyond another method's edge (a negative depth) can be inside a free sheet's gap. The screened hybrid's depths can be a few tenths of an eV too large, as its gap is mostly wider than G₀W₀'s and lacks spin–orbit coupling. A substrate or a dielectric would narrow the gap, and make donors and acceptors shallower. A carrier spreads over the cell if its mean weight on the outer half of the atoms is over 60% of that on all. A charge that is only such a carrier isn't counted, and a method that doesn't hold a charge has no value for its levels. A defect that is positive at mid-gap acts as a donor, and one that is negative as an acceptor, while a neutral one may still be a deep trap. There two charges are given where a level lies within 0.1 eV, and a neutral defect's spread carrier counts as given up. The screening length is 2π times the in-plane polarisability. One-electron levels are Kohn–Sham eigenvalues above that method's valence band, aligned by the far atoms with no charge correction. They're among the ten bands on either side of the last filled one, less those that spread over the cell. Without spin or spin–orbit coupling each holds two electrons. HSE06's solid reservoirs have r²SCAN+rVV10's cells, which are scaled to its own minimum unless they hold layers, chains or molecules. In a limit that is rich in one of the host's elements, the monolayer sets the other's, and no further compound is considered. A method in which the monolayer is unstable against its elements has no such limits. Heights count from the bent sheet, and nearest atoms are in Å from the defect's middle, with z along the normal. Moments are Hirshfeld's. A small v is a vacancy.", "notes": ["In HSE06 and r²SCAN+rVV10 neutral W_ad is metastable, since the same atoms are lower as another defect, which is described at the end. No barrier between them was calculated, and no other neutral value is of that form.", "W_ad(+1) ended with other moments in rev-vdW-DF2 than it started with.", "W_ad(-1) ended with other moments in rev-vdW-DF2 than it started with.", "At the charge +2, HSE06 didn't hold a further hole at the defect.", "At the charge -2, HSE06 didn't hold a further electron at the defect.", "In the screened hybrid the charge -1 is stable over less than 0.15 eV, which is within the method's error."], "host_values": {"lattice_constants_Å": {"HSE06": [3.221], "r²SCAN+rVV10": [3.233], "rev-vdW-DF2": [3.238]}, "bonds_in_HSE06_Å": {"W–Se": [2.51]}, "band_gap_eV": {"HSE06": 2.15, "screened hybrid": 2.67, "r²SCAN+rVV10": 1.77, "rev-vdW-DF2": 1.55, "r²SCAN+rVV10 with spin–orbit coupling": 1.42}, "valence_band_from_the_vacuum_eV": {"HSE06": -5.4, "screened hybrid": -5.7, "r²SCAN+rVV10": -5.26, "rev-vdW-DF2": -5.24, "r²SCAN+rVV10 with spin–orbit coupling": -5.03}, "static_screening_length_in_r²SCAN+rVV10_Å": 43.5, "formation_energy_eV_per_formula_unit": {"HSE06": -1.9, "r²SCAN+rVV10": -1.58, "rev-vdW-DF2": -1.44}}, "formation_energy_when_neutral_eV": {"caution": "Some of these results are doubtful; see the notes after them.", "from bcc W": {"HSE06": 7.11, "r²SCAN+rVV10": 7.25, "rev-vdW-DF2": 7.47}, "W-rich": {"HSE06": 7.11, "r²SCAN+rVV10": 7.25, "rev-vdW-DF2": 7.47}, "Se-rich": {"HSE06": 9.02, "r²SCAN+rVV10": 8.83, "rev-vdW-DF2": 8.91}, "notes_on_the_results": {"caution": ["At the charge 0 the same atoms were 3.1 eV lower as another defect, in HSE06, which isn't counted."]}}, "energy_released_as_the_free_neutral_atom_joins_the_sheet_eV": {"HSE06": 0.55, "r²SCAN+rVV10": 1.11, "rev-vdW-DF2": 1.26}, "charge_with_the_Fermi_level_at_mid_gap": {"HSE06": "0", "screened hybrid": "0", "r²SCAN+rVV10": "0", "rev-vdW-DF2": "0"}, "charges_stable_within_the_gap": {"HSE06": [1, 0], "screened hybrid": [1, 0, -1]}, "charge_transition_levels": [{"transition": "(+1/0)", "caution": "Some of these results are doubtful; see the notes after them.", "from_the_vacuum_eV": {"HSE06": -4.82, "screened hybrid": -4.91, "r²SCAN+rVV10": -4.96, "rev-vdW-DF2": -4.97, "r²SCAN+rVV10 with spin–orbit coupling": -4.96}, "above_the_valence_band_eV": {"HSE06": 0.58, "screened hybrid": 0.79, "r²SCAN+rVV10": 0.3, "rev-vdW-DF2": 0.27, "r²SCAN+rVV10 with spin–orbit coupling": 0.07}, "below_the_conduction_band_eV": {"HSE06": 1.57, "screened hybrid": 1.88, "r²SCAN+rVV10": 1.46, "rev-vdW-DF2": 1.28, "r²SCAN+rVV10 with spin–orbit coupling": 1.35}, "notes_on_the_results": {"caution": ["At the charge 0 the same atoms were 3.1 eV lower as another defect, in HSE06, which isn't counted."]}}, {"transition": "(0/-1)", "caution": "Some of these results are doubtful; see the notes after them.", "from_the_vacuum_eV": {"HSE06": -3.08, "screened hybrid": -3.15, "r²SCAN+rVV10": -3.29, "rev-vdW-DF2": -3.61}, "above_the_valence_band_eV": {"HSE06": 2.32, "screened hybrid": 2.55, "r²SCAN+rVV10": 1.98, "rev-vdW-DF2": 1.63}, "below_the_conduction_band_eV": {"HSE06": -0.17, "screened hybrid": 0.12, "r²SCAN+rVV10": -0.21, "rev-vdW-DF2": -0.08}, "notes_on_the_results": {"caution": ["At the charge 0 the same atoms were 3.1 eV lower as another defect, in HSE06, which isn't counted."]}}], "agreement_of_the_methods": "HSE06, r²SCAN+rVV10 and rev-vdW-DF2 agree on the sign of the formation energy from the elements, and span 0.36 eV, or 5% of the largest. HSE06, screened hybrid, r²SCAN+rVV10 and rev-vdW-DF2 agree on its charge at mid-gap. From the vacuum, the 4 functionals' (+1/0) levels span 0.15 eV, or 7% of HSE06's gap. From the vacuum, the 4 functionals' (0/-1) levels span 0.53 eV, or 25% of HSE06's gap.", "states": [{"charge": 1, "method": "HSE06", "net_spin_μB": 5, "structure": "One W lies 2.00 Å beyond the sheet's outer plane of atoms, with 3 Se at 2.49 and 2.92 (×2) Å and 1 W at 3.72 Å.", "largest_moments_μB": ["W 4.37", "Se 0.09", "Se 0.09", "Se 0.08", "W 0.08"], "Bader_charges_e": ["W +0.64"], "one_electron_levels_in_the_gap_eV": {"HSE06": ["1.21: up, empty, 79% on W, 21% on Se", "1.76: down, empty, 63% on W, 37% on Se", "1.90: down, empty, 59% on W, 41% on Se", "2.04: down, empty, 54% on W, 46% on Se"], "r²SCAN+rVV10 with spin–orbit coupling": ["0.46: empty", "1.18: empty", "1.23: empty", "1.34 (×2): empty"]}, "charge_correction_eV": 0.88, "nearest_atoms": ["W 0.00 0.00 3.70", "Se -1.23 -0.72 1.66", "Se 0.39 2.11 1.72", "Se 2.03 -0.72 1.72", "W 0.41 0.23 0.02"], "next_states_found": [{"higher_by_eV": {"HSE06": 0.08}, "net_spin_μB": 5, "structure": "One W lies 1.51 Å beyond the sheet's outer plane of atoms, in line with a site of W along the normal, with 3 Se at 2.50 Å and 1 W at 3.11 Å."}]}, {"charge": 0, "method": "HSE06", "net_spin_μB": 6, "structure": "One W lies 1.94 Å beyond the sheet's outer plane of atoms, in line with a site of W along the normal, with 3 Se at 2.71 Å and 1 W at 3.61 Å.", "largest_moments_μB": ["W 4.76", "W 0.13", "Se 0.13", "Se 0.13", "Se 0.13", "W 0.08", "W 0.08"], "Bader_charges_e": ["W +0.30"], "one_electron_levels_in_the_gap_eV": {"HSE06": ["0.04 (×2): up, filled, 76% on W, 24% on Se", "0.31: up, filled, 82% on W, 18% on Se", "0.68: up, filled, 81% on W, 19% on Se", "0.81 (×2): up, filled, 83% on W, 17% on Se"], "r²SCAN+rVV10 with spin–orbit coupling": ["0.23: filled", "0.49: filled", "0.52: filled", "0.62: filled"]}, "nearest_atoms": ["W 0.00 0.00 3.66", "Se 0.00 1.90 1.74", "Se 1.65 -0.95 1.74", "Se -1.65 -0.95 1.74", "W 0.00 0.00 0.06"], "next_states_found": [{"higher_by_eV": {"HSE06": 0.05}, "net_spin_μB": 6, "structure": "One W lies 2.22 Å beyond the sheet's outer plane of atoms, in a hollow, with 3 Se at 2.89 Å."}]}, {"charge": -1, "method": "HSE06", "net_spin_μB": 5, "structure": "One W lies 1.91 Å beyond the sheet's outer plane of atoms, in line with a site of W along the normal, with 3 Se at 2.67 Å and 1 W at 3.55 Å.", "largest_moments_μB": ["W 4.58", "Se 0.11", "Se 0.11", "Se 0.11"], "Bader_charges_e": ["W +0.20"], "one_electron_levels_in_the_gap_eV": {"HSE06": ["0.14 (×2): up, filled, 78% on W, 22% on Se", "0.50: up, filled, 80% on W, 20% on Se", "0.75: up, filled, 82% on W, 18% on Se", "0.95 (×2): up, filled, 82% on W, 18% on Se", "1.86: down, filled, 55% on W, 45% on Se"]}, "charge_correction_eV": 0.86, "nearest_atoms": ["W 0.00 0.00 3.64", "Se 0.00 1.91 1.78", "Se 1.65 -0.96 1.78", "Se -1.65 -0.96 1.78", "W 0.00 0.00 0.09"], "next_states_found": [{"higher_by_eV": {"HSE06": 0.0}, "net_spin_μB": 5, "structure": "One W lies 2.24 Å beyond the sheet's outer plane of atoms, in a hollow, with 3 Se at 2.87 Å."}, {"higher_by_eV": {"HSE06": 0.2}, "net_spin_μB": 3, "structure": "One W lies 1.26 Å beyond the sheet's outer plane of atoms, in line with a site of W along the normal, with 3 Se at 2.35 (×2) and 2.42 Å and 1 W at 2.85 Å."}]}], "lowest_neutral_shapes_of_the_search": [{"method": "r²SCAN+rVV10, roughly, in the small cell", "above_the_lowest_eV": 0.0, "net_spin_μB": 6, "structure": "One W lies 1.76 Å beyond the sheet's outer plane of atoms, in line with a site of W along the normal, with 3 Se at 2.60 Å and 1 W at 3.41 Å."}, {"method": "r²SCAN+rVV10, roughly, in the small cell", "above_the_lowest_eV": 0.13, "net_spin_μB": 6, "structure": "One W lies 2.06 Å beyond the sheet's outer plane of atoms, in a hollow, with 3 Se at 2.77 Å."}, {"method": "r²SCAN+rVV10, roughly, in the small cell", "above_the_lowest_eV": 0.46, "net_spin_μB": 4, "structure": "One W lies 1.41 Å beyond the sheet's outer plane of atoms, in line with a site of W along the normal, with 3 Se at 2.39 and 2.46 (×2) Å and 1 W at 3.03 Å."}, {"method": "r²SCAN+rVV10, roughly, in the small cell", "above_the_lowest_eV": 0.85, "net_spin_μB": 0, "structure": "One W lies 1.09 Å beyond the sheet's outer plane of atoms, in line with a site of W along the normal, with 3 Se at 2.33 Å and 1 W at 2.66 Å."}], "the_same_neutral_atoms_as_another_defect": {"lower_by_eV": {"HSE06": 3.13, "r²SCAN+rVV10": 3.32}, "method": "HSE06", "net_spin_μB": 0, "structure": "One Se lies 2.19 Å outwards and 0.38 Å sideways from a site of Se, with 1 W at 2.28 Å. From it, that site's other neighbours are 3 W at 4.03 and 4.51 (×2) Å. One W lies 0.17 Å outwards and 0.69 Å sideways from a site of Se, with 5 Se at 2.28, 2.58 (×2) and 3.30 (×2) Å and 4 W at 2.59 (×2), 2.98 and 3.51 Å."}, "run_times": ["r²SCAN+rVV10 single point in our DFT code (48 atoms): 22 s on 4 vCPUs (AMD EPYC).", "r²SCAN+rVV10 rough relaxations of the search, up to eight in turn, in our DFT code, 24 runs (49 atoms): 75 to 7,484 s each on 4 vCPUs (AMD EPYC, Intel Xeon).", "relaxations with a learned potential, and not DFT (49 atoms): 7 s on one shared H100.", "relaxations with the learned potential PET-MAD, and not DFT (49 atoms): 124 s on 16 vCPUs (AMD EPYC).", "r²SCAN+rVV10 single point in our DFT code, 5 runs (108 to 109 atoms): 87 to 280 s each on 16 vCPUs (AMD EPYC 9755, Intel Xeon, Intel Xeon 6975P-C).", "r²SCAN+rVV10 relaxation in our DFT code, 19 runs (109 atoms): 121 to 1,052 s each on 16 vCPUs (AMD EPYC, AMD EPYC 9755, Intel Xeon).", "HSE06 single point in our DFT code (108 atoms): 206 s on 16 vCPUs (Intel Xeon).", "HSE06 relaxation in our DFT code, 16 runs (109 atoms): 18 to 37 s each on one H100.", "r²SCAN+rVV10 search for a lower electronic state in our DFT code, 5 runs (109 atoms): 160 to 545 s each on 16 vCPUs (AMD EPYC, Intel Xeon).", "HSE06 search for a lower electronic state in our DFT code, 7 runs (109 atoms): 40 to 58 s each on one H100.", "screened hybrid single point in our DFT code (108 atoms): 26 s on one H100.", "screened hybrid single point with a search for a lower electronic state in our DFT code, 3 runs (109 atoms): 96 to 123 s each on one H100.", "rev-vdW-DF2 single point in our DFT code (108 atoms): 39 s on 16 vCPUs (Intel Xeon).", "rev-vdW-DF2 relaxation with a search for a lower electronic state in our DFT code, 3 runs (109 atoms): 283 to 625 s each on 16 vCPUs (AMD EPYC, AMD EPYC 9755).", "r²SCAN+rVV10 spin–orbit single point in our DFT code (108 atoms): 21 s on one H100.", "r²SCAN+rVV10 spin–orbit single point with a search for a lower electronic state in our DFT code, 3 runs (109 atoms): 49 to 54 s each on one H100."]}